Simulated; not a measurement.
{"formula": "LuNiC2", "space_group": "Amm2", "property": "relaxed structure and ground state", "method": {"name": "rev-vdW-DF2", "program": "VASP 6.6.1", "in_general": "The crystal is relaxed with density functional theory in VASP, a plane-wave PAW code, using rev-vdW-DF2, a nonlocal van der Waals functional, with spin. DFT starts from a learned potential's guess (PET-MAD or PET-OMat) where that lies near the starting structure, and from the starting structure too where the guess goes far. A few collinear magnetic orders are tried wherever a moment survives, and the relaxation keeps the starting symmetry unless such an order lowers it. All this is at 0 K, for perfectly ordered crystals, without zero-point energy, spin–orbit coupling or a Hubbard U. VASP gives the energies, forces and stresses, and our own optimiser moves the atoms and the cell, with the stress corrected for the finite cutoff."}, "values": {"volume_Å3_per_atom": 11.43, "density_g_per_cm3": 9.36, "formation_energy_eV_per_atom": -0.373, "band_gap_eV": 0.0, "magnetic_order": "none"}, "structure": {"cell": {"a": 3.44, "b": 4.474, "c": 5.942}, "sites": [["Lu", "2a", 0, 0, 0], ["Ni", "2b", 0.5, 0, 0.3891], ["C", "4e", 0.5, 0.1538, 0.6996]], "relaxed_in": "rev-vdW-DF2", "starting_structure": "a calculated one from the Materials Project", "before_relaxation": {"space_group": "Amm2", "cell": {"a": 3.448, "b": 4.457, "c": 5.914}, "sites": [["Lu", "2a", 0, 0, 0], ["Ni", "2b", 0.5, 0, 0.3907], ["C", "4e", 0.5, 0.1541, 0.7007]]}}, "notes_on_the_results": {"notes": ["Relaxed LuNiC₂: space group Amm2, 4 atoms in the primitive cell, 11.43 Å³ per atom, 9.36 g/cm³", "Neighbours: Lu has 8 C (4 at 2.57 and 4 at 2.60 Å) and 6 Ni (2 at 2.88 and 4 at 2.90 Å). Ni has 4 C (2 at 1.92 and 2 at 1.97 Å) and 6 Lu (2 at 2.88 and 4 at 2.90 Å). C has 1 C at 1.38 Å, 2 Ni at 1.92 and 1.97 Å and 4 Lu (2 at 2.57 and 2 at 2.60 Å). The shortest Lu–Lu distance is 3.44 Å and Ni–Ni 3.44 Å.", "Formation energy: −0.373 eV per atom, from hcp Lu (space group P6_3/mmc), ferromagnetic fcc Ni (space group Fm-3m) and graphite (space group P6_3/mmc).", "Magnetism: no moments. No lower state came from starting with parallel spins.", "Band gap (rev-vdW-DF2): none, so it is a metal. The density of states at the Fermi level, averaged over about 0.1 eV, is 0.26 per eV per atom."]}, "run_times": {"this_calculation": ["VASP, rev-vdW-DF2 single point, 4 runs (4 atoms, light settings): from 24 s (90 k-points, spin-polarised) to 55 s (490 k-points, spin-polarised) on 16 vCPUs, summing to 2.8 min.", "The learned potential PET-OMat, finite-difference Hessian to precondition DFT's relaxation, 2 runs (4 atoms): 10 to 13 s each on 4 vCPUs (AMD EPYC).", "VASP, rev-vdW-DF2 relaxation, 2 runs (4 atoms, 3 steps): 99 s (448 k-points) and 3.7 min (2,352 k-points) on 16 vCPUs (Intel Xeon).", "VASP, rev-vdW-DF2 single point with band energies (4 atoms, 972 k-points, bands at 386 k-points): 63 s on 16 vCPUs (AMD EPYC).", "Together these used 2.5 vCPU-hours."]}}